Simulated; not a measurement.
{"material": "amorphous Ta₀.₆Mg₀.₄O₁.₉ on 4H-SiC", "family": "amorphous insulators on GaN and silicon carbide", "design": {"channel": "4H-SiC", "host": "Ta", "guest": "Mg", "share": 0.4, "nitrogen": 0}, "what": "one periodic stack of amorphous Ta₀.₆Mg₀.₄O₁.₉ and 4H-SiC(0001), with two interfaces", "formula": "Mg13Ta20C120H24O75Si120", "method": "Quenched from the melt with the learned potential PET-MAD, and partly relaxed in r²SCAN with the channel's inner planes held. The barriers use this stack's line-up, HSE06 edges for the channel, and dielectric-dependent PBE0 edges for the vibrating glass. The channel is two mirrored halves, whose backs are capped with hydrogen and face each other across a gap.", "check_against_measurements": {"summary": "Barriers for holes were compared with 18 photoemission values from three groups, mostly of simple oxides on GaN. A change of insulator within one group's values was 0.63 eV off, against 1.03 eV for predicting no change, but among the metal oxides alone it was hardly better than predicting no change. Barriers for electrons failed the same check (1.6 eV off, no better than no change), and oxynitrides, the interface's own dipole and the other properties are unchecked.", "properties": {"barrier for holes": {"bar": "missed, with an error in a change of 0.63 eV, where 0.5 was allowed and predicting no change gives 1.03", "least_change_taken_as_resolved": "0.65 eV"}}, "failed": {"barrier for electrons": "an error in a change of 1.63 eV, against a bar of 0.50 and 1.60 for predicting no change"}}, "known_limit": "Against 12 measured cases on GaN and SiC, ten of this method's conduction edges were within about 0.8 eV, as often high as low. MgO's was about 3 eV too low, and that of an oxide of Al and Ti 1.5 eV too high. So a change in the barrier for electrons between insulators was no better than predicting none.", "caveats": ["By our own rule, a cell is partly crystallised if its cations' strongest Bragg peak is over half a perfect crystal's. Glassy ones have 0.15 to 0.4 of it, and some lie between.", "The hybrid's gaps of these glasses can miss those of real films by about 2 eV either way. Silica's is 9.9 eV against a measured 8.9 (Afanas'ev and Stesmans, 2000), and MgO's barriers on GaN are 2.3 eV for holes and 0.1 for electrons, against a measured 1.2 and 2.8 (Supardan and colleagues, 2019)."], "quench_ps": 13.8, "partly_crystallised": false, "strongest_bragg_peak_of_the_cations": 0.345, "barriers_ev": {"electrons": 0.437, "holes": 2.702}, "r2scan_gap_at_one_k_point_ev": 2.442, "largest_force_left_ev_angstrom": 0.126, "structure_from_learned_potential": {"lattice_angstrom": [[9.228, 5.328, 0.0], [-9.228, 5.328, 0.0], [0.0, 0.0, 43.335]], "sites_fractional": [["Si", 0.9903, 0.4975, 0.6332], ["Si", 0.166, 0.8369, 0.6338], ["Si", 0.9947, 0.9984, 0.6335], ["Si", 0.167, 0.3358, 0.6335], ["Si", 0.3316, 0.6635, 0.6309], ["Si", 0.3355, 0.1684, 0.6331], ["Si", 0.5022, 0.499, 0.6335], ["Si", 0.6653, 0.8312, 0.6314], ["Si", 0.4946, 0.9968, 0.6331], ["Si", 0.6632, 0.3305, 0.6306], ["Si", 0.8338, 0.6686, 0.6337], ["Si", 0.8294, 0.1639, 0.632], ["C", 0.1627, 0.6654, 0.6194], ["C", 0.332, 0.0009, 0.6178], ["C", 0.1645, 0.1662, 0.6201], ["C", 0.3338, 0.4978, 0.6178], ["C", 0.4987, 0.8321, 0.6177], ["C", 0.4978, 0.3333, 0.6171], ["C", 0.6663, 0.666, 0.6182], ["C", 0.8311, 0.9988, 0.6175], ["C", 0.664, 0.1629, 0.6178], ["C", 0.8294, 0.5007, 0.6174], ["C", 0.9991, 0.8348, 0.6184], ["C", 0.9977, 0.3328, 0.6192], ["Si", 0.1654, 0.6665, 0.5749], ["Si", 0.3331, 0.0003, 0.5746], ["Si", 0.1663, 0.1664, 0.5752], ["Si", 0.3337, 0.4992, 0.5744], ["Si", 0.4999, 0.8333, 0.5742], ["Si", 0.4993, 0.3334, 0.5741], ["Si", 0.6665, 0.6662, 0.5746], ["Si", 0.833, 0.9996, 0.5741], ["Si", 0.666, 0.1656, 0.5743], ["Si", 0.8328, 0.5007, 0.5743], ["Si", 0.9999, 0.8338, 0.5748], ["Si", 0.9997, 0.3334, 0.5748], ["C", 0.1667, 0.5, 0.5599], ["C", 0.3333, 0.8333, 0.5599], ["C", 0.1667, 1.0, 0.5599], ["C", 0.3333, 0.3333, 0.5599], ["C", 0.5, 0.6667, 0.5599], ["C", 0.5, 0.1667, 0.5599], ["C", 0.6667, 0.5, 0.5599], ["C", 0.8333, 0.8333, 0.5599], ["C", 0.6667, 1.0, 0.5599], ["C", 0.8333, 0.3333, 0.5599], ["C", 0.0, 0.6667, 0.5599], ["C", 0.0, 0.1667, 0.5599], ["Si", 0.1667, 0.5, 0.5162], ["Si", 0.3333, 0.8333, 0.5162], ["Si", 0.1667, 1.0, 0.5162], ["Si", 0.3333, 0.3333, 0.5162], ["Si", 0.5, 0.6667, 0.5162], ["Si", 0.5, 0.1667, 0.5162], ["Si", 0.6667, 0.5, 0.5162], ["Si", 0.8333, 0.8333, 0.5162], ["Si", 0.6667, 1.0, 0.5162], ["Si", 0.8333, 0.3333, 0.5162], ["Si", 0.0, 0.6667, 0.5162], ["Si", 0.0, 0.1667, 0.5162], ["C", 0.1667, 0.6667, 0.5016], ["C", 0.3333, 0.0, 0.5016], ["C", 0.1667, 0.1667, 0.5016], ["C", 0.3333, 0.5, 0.5016], ["C", 0.5, 0.8333, 0.5016], ["C", 0.5, 0.3333, 0.5016], ["C", 0.6667, 0.6667, 0.5016], ["C", 0.8333, 0.0, 0.5016], ["C", 0.6667, 0.1667, 0.5016], ["C", 0.8333, 0.5, 0.5016], ["C", 0.0, 0.8333, 0.5016], ["C", 0.0, 0.3333, 0.5016], ["Si", 0.1667, 0.6667, 0.4581], ["Si", 0.3333, 0.0, 0.4581], ["Si", 0.1667, 0.1667, 0.4581], ["Si", 0.3333, 0.5, 0.4581], ["Si", 0.5, 0.8333, 0.4581], ["Si", 0.5, 0.3333, 0.4581], ["Si", 0.6667, 0.6667, 0.4581], ["Si", 0.8333, 0.0, 0.4581], ["Si", 0.6667, 0.1667, 0.4581], ["Si", 0.8333, 0.5, 0.4581], ["Si", 0.0, 0.8333, 0.4581], ["Si", 0.0, 0.3333, 0.4581], ["C", 1.0, 0.5, 0.4437], ["C", 0.1667, 0.8333, 0.4437], ["C", 0.0, 0.0, 0.4437], ["C", 0.1667, 0.3333, 0.4437], ["C", 0.3333, 0.6667, 0.4437], ["C", 0.3333, 0.1667, 0.4437], ["C", 0.5, 0.5, 0.4437], ["C", 0.6667, 0.8333, 0.4437], ["C", 0.5, 1.0, 0.4437], ["C", 0.6667, 0.3333, 0.4437], ["C", 0.8333, 0.6667, 0.4437], ["C", 0.8333, 0.1667, 0.4437], ["Si", 1.0, 0.5, 0.4], ["Si", 0.1667, 0.8333, 0.4], ["Si", 0.0, 0.0, 0.4], ["Si", 0.1667, 0.3333, 0.4], ["Si", 0.3333, 0.6667, 0.4], ["Si", 0.3333, 0.1667, 0.4], ["Si", 0.5, 0.5, 0.4], ["Si", 0.6667, 0.8333, 0.4], ["Si", 0.5, 1.0, 0.4], ["Si", 0.6667, 0.3333, 0.4], ["Si", 0.8333, 0.6667, 0.4], ["Si", 0.8333, 0.1667, 0.4], ["C", 0.1667, 0.6667, 0.3854], ["C", 0.3333, 0.0, 0.3854], ["C", 0.1667, 0.1667, 0.3854], ["C", 0.3333, 0.5, 0.3854], ["C", 0.5, 0.8333, 0.3854], ["C", 0.5, 0.3333, 0.3854], ["C", 0.6667, 0.6667, 0.3854], ["C", 0.8333, 0.0, 0.3854], ["C", 0.6667, 0.1667, 0.3854], ["C", 0.8333, 0.5, 0.3854], ["C", 0.0, 0.8333, 0.3854], ["C", 0.0, 0.3333, 0.3854], ["H", 0.1667, 0.6667, 0.3607], ["H", 0.3333, 0.0, 0.3607], ["H", 0.1667, 0.1667, 0.3607], ["H", 0.3333, 0.5, 0.3607], ["H", 0.5, 0.8333, 0.3607], ["H", 0.5, 0.3333, 0.3607], ["H", 0.6667, 0.6667, 0.3607], ["H", 0.8333, 0.0, 0.3607], ["H", 0.6667, 0.1667, 0.3607], ["H", 0.8333, 0.5, 0.3607], ["H", 0.0, 0.8333, 0.3607], ["H", 0.0, 0.3333, 0.3607], ["Si", 0.0042, 0.5045, 0.0005], ["Si", 0.1718, 0.837, 1.0], ["Si", 0.0012, 0.0021, 0.0011], ["Si", 0.1693, 0.3372, 0.0006], ["Si", 0.3372, 0.674, 0.9991], ["Si", 0.3342, 0.1724, 0.0004], ["Si", 0.5011, 0.5046, 0.9997], ["Si", 0.67, 0.8362, 0.9998], ["Si", 0.5018, 0.0047, 0.0002], ["Si", 0.672, 0.3427, 0.9989], ["Si", 0.8329, 0.6676, 0.9988], ["Si", 0.8353, 0.1746, 0.999], ["C", 0.1704, 0.6706, 0.0145], ["C", 0.3354, 0.0053, 0.0148], ["C", 0.1665, 0.169, 0.0151], ["C", 0.3355, 0.5054, 0.0142], ["C", 0.5042, 0.8379, 0.0144], ["C", 0.5031, 0.3384, 0.0137], ["C", 0.6682, 0.6692, 0.0144], ["C", 0.8346, 0.0052, 0.0135], ["C", 0.6687, 0.1733, 0.0135], ["C", 0.8368, 0.5051, 0.0145], ["C", 0.0009, 0.8339, 0.0138], ["C", 0.0023, 0.3364, 0.0146], ["Si", 0.1675, 0.6673, 0.058], ["Si", 0.3336, 0.001, 0.0581], ["Si", 0.1664, 0.1668, 0.0584], ["Si", 0.3338, 0.5013, 0.0579], ["Si", 0.5007, 0.8338, 0.0579], ["Si", 0.5009, 0.3342, 0.0578], ["Si", 0.6667, 0.6668, 0.0579], ["Si", 0.8333, 0.0012, 0.0578], ["Si", 0.667, 0.1681, 0.0576], ["Si", 0.8337, 0.501, 0.058], ["Si", 0.0, 0.8329, 0.0578], ["Si", 0.0003, 0.3336, 0.0581], ["C", 0.1667, 0.5, 0.0725], ["C", 0.3333, 0.8333, 0.0725], ["C", 0.1667, 1.0, 0.0725], ["C", 0.3333, 0.3333, 0.0725], ["C", 0.5, 0.6667, 0.0725], ["C", 0.5, 0.1667, 0.0725], ["C", 0.6667, 0.5, 0.0725], ["C", 0.8333, 0.8333, 0.0725], ["C", 0.6667, 1.0, 0.0725], ["C", 0.8333, 0.3333, 0.0725], ["C", 0.0, 0.6667, 0.0725], ["C", 0.0, 0.1667, 0.0725], ["Si", 0.1667, 0.5, 0.1162], ["Si", 0.3333, 0.8333, 0.1162], ["Si", 0.1667, 1.0, 0.1162], ["Si", 0.3333, 0.3333, 0.1162], ["Si", 0.5, 0.6667, 0.1162], ["Si", 0.5, 0.1667, 0.1162], ["Si", 0.6667, 0.5, 0.1162], ["Si", 0.8333, 0.8333, 0.1162], ["Si", 0.6667, 1.0, 0.1162], ["Si", 0.8333, 0.3333, 0.1162], ["Si", 0.0, 0.6667, 0.1162], ["Si", 0.0, 0.1667, 0.1162], ["C", 0.1667, 0.6667, 0.1308], ["C", 0.3333, 0.0, 0.1308], ["C", 0.1667, 0.1667, 0.1308], ["C", 0.3333, 0.5, 0.1308], ["C", 0.5, 0.8333, 0.1308], ["C", 0.5, 0.3333, 0.1308], ["C", 0.6667, 0.6667, 0.1308], ["C", 0.8333, 0.0, 0.1308], ["C", 0.6667, 0.1667, 0.1308], ["C", 0.8333, 0.5, 0.1308], ["C", 0.0, 0.8333, 0.1308], ["C", 0.0, 0.3333, 0.1308], ["Si", 0.1667, 0.6667, 0.1743], ["Si", 0.3333, 0.0, 0.1743], ["Si", 0.1667, 0.1667, 0.1743], ["Si", 0.3333, 0.5, 0.1743], ["Si", 0.5, 0.8333, 0.1743], ["Si", 0.5, 0.3333, 0.1743], ["Si", 0.6667, 0.6667, 0.1743], ["Si", 0.8333, 0.0, 0.1743], ["Si", 0.6667, 0.1667, 0.1743], ["Si", 0.8333, 0.5, 0.1743], ["Si", 0.0, 0.8333, 0.1743], ["Si", 0.0, 0.3333, 0.1743], ["C", 1.0, 0.5, 0.1887], ["C", 0.1667, 0.8333, 0.1887], ["C", 0.0, 0.0, 0.1887], ["C", 0.1667, 0.3333, 0.1887], ["C", 0.3333, 0.6667, 0.1887], ["C", 0.3333, 0.1667, 0.1887], ["C", 0.5, 0.5, 0.1887], ["C", 0.6667, 0.8333, 0.1887], ["C", 0.5, 1.0, 0.1887], ["C", 0.6667, 0.3333, 0.1887], ["C", 0.8333, 0.6667, 0.1887], ["C", 0.8333, 0.1667, 0.1887], ["Si", 1.0, 0.5, 0.2324], ["Si", 0.1667, 0.8333, 0.2324], ["Si", 0.0, 0.0, 0.2324], ["Si", 0.1667, 0.3333, 0.2324], ["Si", 0.3333, 0.6667, 0.2324], ["Si", 0.3333, 0.1667, 0.2324], ["Si", 0.5, 0.5, 0.2324], ["Si", 0.6667, 0.8333, 0.2324], ["Si", 0.5, 1.0, 0.2324], ["Si", 0.6667, 0.3333, 0.2324], ["Si", 0.8333, 0.6667, 0.2324], ["Si", 0.8333, 0.1667, 0.2324], ["C", 0.1667, 0.6667, 0.247], ["C", 0.3333, 0.0, 0.247], ["C", 0.1667, 0.1667, 0.247], ["C", 0.3333, 0.5, 0.247], ["C", 0.5, 0.8333, 0.247], ["C", 0.5, 0.3333, 0.247], ["C", 0.6667, 0.6667, 0.247], ["C", 0.8333, 0.0, 0.247], ["C", 0.6667, 0.1667, 0.247], ["C", 0.8333, 0.5, 0.247], ["C", 0.0, 0.8333, 0.247], ["C", 0.0, 0.3333, 0.247], ["H", 0.1667, 0.6667, 0.2717], ["H", 0.3333, 0.0, 0.2717], ["H", 0.1667, 0.1667, 0.2717], ["H", 0.3333, 0.5, 0.2717], ["H", 0.5, 0.8333, 0.2717], ["H", 0.5, 0.3333, 0.2717], ["H", 0.6667, 0.6667, 0.2717], ["H", 0.8333, 0.0, 0.2717], ["H", 0.6667, 0.1667, 0.2717], ["H", 0.8333, 0.5, 0.2717], ["H", 0.0, 0.8333, 0.2717], ["H", 0.0, 0.3333, 0.2717], ["O", 0.8338, 0.8345, 0.7216], ["O", 0.6566, 0.8055, 0.8597], ["Ta", 0.8148, 0.0028, 0.6979], ["O", 0.3541, 0.5083, 0.9102], ["Ta", 0.3823, 0.4458, 0.7636], ["O", 0.1035, 0.6614, 0.7898], ["O", 0.6937, 0.3713, 0.961], ["O", 0.0115, 0.6935, 0.73], ["O", 0.7155, 0.473, 0.7146], ["O", 0.1895, 0.1752, 0.9082], ["O", 0.6942, 0.674, 0.911], ["Ta", 0.7061, 0.667, 0.8583], ["O", 0.4243, 0.2287, 0.8538], ["O", 0.3319, 0.005, 0.9135], ["Ta", 0.3517, 0.3319, 0.8334], ["O", 0.99, 0.8563, 0.7819], ["O", 0.9539, 0.4836, 0.6701], ["Ta", 0.9142, 0.5018, 0.7124], ["O", 0.5146, 0.4972, 0.6714], ["Ta", 0.0363, 0.216, 0.8262], ["O", 0.1847, 0.34, 0.963], ["O", 0.9397, 0.0983, 0.7321], ["Mg", 0.4902, 0.8239, 0.691], ["O", 0.9047, 0.5589, 0.9131], ["O", 0.1385, 0.5607, 0.7114], ["O", 0.3539, 0.1773, 0.671], ["Mg", 0.3313, 0.0017, 0.6967], ["O", 0.9586, 0.1013, 0.7892], ["O", 0.6675, 0.8331, 0.6704], ["Mg", 0.6321, 0.2814, 0.8623], ["O", 0.5402, 0.044, 0.8547], ["Mg", 0.001, 0.2794, 0.7569], ["Ta", 0.6858, 0.4791, 0.9229], ["Mg", 0.3304, 0.5743, 0.8691], ["O", 0.4752, 0.5179, 0.8481], ["O", 0.0034, 0.4964, 0.9632], ["Ta", 0.5044, 0.8109, 0.7606], ["O", 0.0124, 0.8521, 0.9127], ["Ta", 0.8466, 0.8497, 0.9332], ["O", 0.4759, 0.9766, 0.6703], ["Ta", 0.38, 0.9063, 0.8315], ["O", 0.4929, 0.9108, 0.7946], ["Ta", 0.2658, 0.5057, 0.7026], ["O", 0.7243, 0.6493, 0.8145], ["O", 0.8912, 0.3456, 0.7332], ["Mg", 0.6768, 0.6421, 0.7005], ["O", 0.6028, 0.561, 0.7577], ["O", 0.8372, 0.1967, 0.9612], ["O", 0.3207, 0.1825, 0.9631], ["Ta", 0.36, 0.864, 0.9322], ["Mg", 0.6589, 0.9677, 0.8793], ["Mg", 0.0044, 0.1636, 0.8945], ["O", 0.2021, 0.4006, 0.7428], ["O", 0.6392, 0.9387, 0.7234], ["Ta", 0.9537, 0.5041, 0.8101], ["O", 0.8313, 0.9841, 0.9088], ["O", 0.351, 0.6952, 0.9615], ["O", 0.7162, 0.3008, 0.9065], ["Ta", 0.8838, 0.3543, 0.9327], ["O", 0.1903, 0.8473, 0.9626], ["O", 0.6982, 0.8492, 0.7754], ["Ta", 0.5231, 0.3142, 0.6995], ["O", 0.4097, 0.6266, 0.7802], ["O", 0.4931, 0.9963, 0.963], ["O", 0.6493, 0.3135, 0.6674], ["O", 0.4908, 0.1608, 0.7218], ["O", 0.8177, 0.6662, 0.9606], ["Ta", 0.0399, 0.7078, 0.8856], ["O", 0.3425, 0.6576, 0.6684], ["O", 0.9156, 0.7711, 0.8574], ["O", 0.3432, 0.7323, 0.8448], ["O", 0.34, 0.8326, 0.7429], ["Mg", 0.1779, 0.0061, 0.9402], ["O", 0.0066, 0.3353, 0.9078], ["O", 0.9957, 0.9871, 0.9627], ["O", 0.4955, 0.5058, 0.9614], ["Mg", 0.2703, 0.0779, 0.8789], ["O", 0.1669, 0.8532, 0.671], ["Mg", 0.0804, 0.9093, 0.8246], ["O", 0.8925, 0.1399, 0.8547], ["O", 0.4044, 0.3705, 0.7249], ["O", 0.5005, 0.8434, 0.9102], ["O", 0.6831, 0.8292, 0.9617], ["O", 0.197, 0.7136, 0.9049], ["Ta", 0.1729, 0.8342, 0.7591], ["O", 0.4899, 0.3457, 0.9166], ["O", 0.2613, 0.9407, 0.7977], ["O", 0.2368, 0.3245, 0.7956], ["Ta", 0.3196, 0.3437, 0.9327], ["O", 0.8227, 0.1428, 0.6704], ["O", 0.1747, 0.9646, 0.7302], ["Ta", 0.679, 0.4966, 0.7889], ["O", 0.9699, 0.992, 0.6719], ["O", 0.993, 0.3546, 0.8023], ["Mg", 0.0085, 0.8399, 0.697], ["O", 0.4712, 0.3552, 0.7952], ["O", 0.74, 0.3942, 0.822], ["Mg", 0.5036, 0.6805, 0.9353], ["O", 0.1778, 0.357, 0.6714], ["O", 0.205, 0.8888, 0.8568], ["O", 0.8415, 0.6824, 0.6711], ["O", 0.6851, 0.4883, 0.8768], ["O", 0.8481, 0.5165, 0.7727], ["O", 0.0076, 0.5755, 0.851], ["Ta", 0.8851, 0.9305, 0.7623], ["O", 0.1936, 0.3689, 0.8516], ["O", 0.1449, 0.1175, 0.8388], ["O", 0.4491, 0.6564, 0.722]]}, "structure_after_r2scan": {"lattice_angstrom": [[9.228, 5.328, 0.0], [-9.228, 5.328, 0.0], [0.0, 0.0, 43.335]], "sites_fractional": [["Si", 0.9903, 0.4956, 0.6328], ["Si", 0.1662, 0.8357, 0.6335], ["Si", 0.9952, 0.997, 0.6331], ["Si", 0.1673, 0.3343, 0.633], ["Si", 0.3313, 0.6613, 0.6313], ["Si", 0.3353, 0.1673, 0.6326], ["Si", 0.5025, 0.4982, 0.6327], ["Si", 0.6654, 0.83, 0.6312], ["Si", 0.4945, 0.9953, 0.6332], ["Si", 0.6628, 0.3288, 0.6305], ["Si", 0.8345, 0.6672, 0.633], ["Si", 0.8298, 0.1628, 0.6318], ["C", 0.1629, 0.6641, 0.6196], ["C", 0.3323, 0.9999, 0.6178], ["C", 0.1646, 0.165, 0.6198], ["C", 0.3338, 0.4968, 0.6176], ["C", 0.4983, 0.8306, 0.618], ["C", 0.498, 0.3322, 0.6169], ["C", 0.6668, 0.6655, 0.618], ["C", 0.8312, 0.9978, 0.6175], ["C", 0.6641, 0.1617, 0.6179], ["C", 0.8292, 0.4988, 0.6173], ["C", 0.9997, 0.8338, 0.6181], ["C", 0.998, 0.3314, 0.619], ["Si", 0.1655, 0.6662, 0.575], ["Si", 0.3332, 0.0001, 0.5745], ["Si", 0.1663, 0.1661, 0.575], ["Si", 0.3336, 0.4991, 0.5743], ["Si", 0.4998, 0.833, 0.5743], ["Si", 0.4994, 0.3332, 0.574], ["Si", 0.6666, 0.6662, 0.5744], ["Si", 0.833, 0.9994, 0.5741], ["Si", 0.6659, 0.1652, 0.5743], ["Si", 0.8326, 0.5002, 0.5742], ["Si", 0.0001, 0.8336, 0.5746], ["Si", 0.9996, 0.3331, 0.5747], ["C", 0.1667, 0.5, 0.5599], ["C", 0.3333, 0.8333, 0.5599], ["C", 0.1667, 1.0, 0.5599], ["C", 0.3333, 0.3333, 0.5599], ["C", 0.5, 0.6667, 0.5599], ["C", 0.5, 0.1667, 0.5599], ["C", 0.6667, 0.5, 0.5599], ["C", 0.8333, 0.8333, 0.5599], ["C", 0.6667, 1.0, 0.5599], ["C", 0.8333, 0.3333, 0.5599], ["C", 0.0, 0.6667, 0.5599], ["C", 0.0, 0.1667, 0.5599], ["Si", 0.1667, 0.5, 0.5162], ["Si", 0.3333, 0.8333, 0.5162], ["Si", 0.1667, 1.0, 0.5162], ["Si", 0.3333, 0.3333, 0.5162], ["Si", 0.5, 0.6667, 0.5162], ["Si", 0.5, 0.1667, 0.5162], ["Si", 0.6667, 0.5, 0.5162], ["Si", 0.8333, 0.8333, 0.5162], ["Si", 0.6667, 1.0, 0.5162], ["Si", 0.8333, 0.3333, 0.5162], ["Si", 0.0, 0.6667, 0.5162], ["Si", 0.0, 0.1667, 0.5162], ["C", 0.1667, 0.6667, 0.5016], ["C", 0.3333, 0.0, 0.5016], ["C", 0.1667, 0.1667, 0.5016], ["C", 0.3333, 0.5, 0.5016], ["C", 0.5, 0.8333, 0.5016], ["C", 0.5, 0.3333, 0.5016], ["C", 0.6667, 0.6667, 0.5016], ["C", 0.8333, 0.0, 0.5016], ["C", 0.6667, 0.1667, 0.5016], ["C", 0.8333, 0.5, 0.5016], ["C", 0.0, 0.8333, 0.5016], ["C", 0.0, 0.3333, 0.5016], ["Si", 0.1667, 0.6667, 0.4581], ["Si", 0.3333, 0.0, 0.4581], ["Si", 0.1667, 0.1667, 0.4581], ["Si", 0.3333, 0.5, 0.4581], ["Si", 0.5, 0.8333, 0.4581], ["Si", 0.5, 0.3333, 0.4581], ["Si", 0.6667, 0.6667, 0.4581], ["Si", 0.8333, 0.0, 0.4581], ["Si", 0.6667, 0.1667, 0.4581], ["Si", 0.8333, 0.5, 0.4581], ["Si", 0.0, 0.8333, 0.4581], ["Si", 0.0, 0.3333, 0.4581], ["C", 1.0, 0.5, 0.4437], ["C", 0.1667, 0.8333, 0.4437], ["C", 0.0, 0.0, 0.4437], ["C", 0.1667, 0.3333, 0.4437], ["C", 0.3333, 0.6667, 0.4437], ["C", 0.3333, 0.1667, 0.4437], ["C", 0.5, 0.5, 0.4437], ["C", 0.6667, 0.8333, 0.4437], ["C", 0.5, 1.0, 0.4437], ["C", 0.6667, 0.3333, 0.4437], ["C", 0.8333, 0.6667, 0.4437], ["C", 0.8333, 0.1667, 0.4437], ["Si", 1.0, 0.5, 0.4], ["Si", 0.1667, 0.8333, 0.4], ["Si", 0.0, 0.0, 0.4], ["Si", 0.1667, 0.3333, 0.4], ["Si", 0.3333, 0.6667, 0.4], ["Si", 0.3333, 0.1667, 0.4], ["Si", 0.5, 0.5, 0.4], ["Si", 0.6667, 0.8333, 0.4], ["Si", 0.5, 1.0, 0.4], ["Si", 0.6667, 0.3333, 0.4], ["Si", 0.8333, 0.6667, 0.4], ["Si", 0.8333, 0.1667, 0.4], ["C", 0.1667, 0.6667, 0.3854], ["C", 0.3333, 0.0, 0.3854], ["C", 0.1667, 0.1667, 0.3854], ["C", 0.3333, 0.5, 0.3854], ["C", 0.5, 0.8333, 0.3854], ["C", 0.5, 0.3333, 0.3854], ["C", 0.6667, 0.6667, 0.3854], ["C", 0.8333, 0.0, 0.3854], ["C", 0.6667, 0.1667, 0.3854], ["C", 0.8333, 0.5, 0.3854], ["C", 0.0, 0.8333, 0.3854], ["C", 0.0, 0.3333, 0.3854], ["H", 0.1667, 0.6667, 0.3607], ["H", 0.3333, 0.0, 0.3607], ["H", 0.1667, 0.1667, 0.3607], ["H", 0.3333, 0.5, 0.3607], ["H", 0.5, 0.8333, 0.3607], ["H", 0.5, 0.3333, 0.3607], ["H", 0.6667, 0.6667, 0.3607], ["H", 0.8333, 0.0, 0.3607], ["H", 0.6667, 0.1667, 0.3607], ["H", 0.8333, 0.5, 0.3607], ["H", 0.0, 0.8333, 0.3607], ["H", 0.0, 0.3333, 0.3607], ["Si", 0.0034, 0.5021, 0.0005], ["Si", 0.1712, 0.835, 0.0003], ["Si", 0.0006, 0.0, 0.001], ["Si", 0.1687, 0.3352, 0.0007], ["Si", 0.3362, 0.6715, 0.9994], ["Si", 0.3337, 0.1701, 0.0005], ["Si", 0.5006, 0.5021, 0.9998], ["Si", 0.6692, 0.8338, 0.9999], ["Si", 0.5015, 0.0027, 0.0003], ["Si", 0.6714, 0.3401, 0.9994], ["Si", 0.8327, 0.6658, 0.9993], ["Si", 0.8348, 0.1718, 0.9994], ["C", 0.1693, 0.6684, 0.0144], ["C", 0.3353, 0.0038, 0.0148], ["C", 0.166, 0.1672, 0.015], ["C", 0.3351, 0.5035, 0.0141], ["C", 0.5038, 0.8361, 0.0143], ["C", 0.5025, 0.3363, 0.0138], ["C", 0.6675, 0.6671, 0.0144], ["C", 0.8343, 0.0031, 0.0135], ["C", 0.6682, 0.1709, 0.0136], ["C", 0.8367, 0.5032, 0.0145], ["C", 0.001, 0.8327, 0.0139], ["C", 0.002, 0.3345, 0.0146], ["Si", 0.1671, 0.6667, 0.058], ["Si", 0.3336, 0.0007, 0.0581], ["Si", 0.1661, 0.1664, 0.0583], ["Si", 0.3337, 0.501, 0.0579], ["Si", 0.5007, 0.8334, 0.0579], ["Si", 0.5007, 0.3338, 0.0578], ["Si", 0.6664, 0.6663, 0.058], ["Si", 0.8332, 0.0007, 0.0578], ["Si", 0.6668, 0.1676, 0.0577], ["Si", 0.8338, 0.5007, 0.058], ["Si", 0.0001, 0.8326, 0.0578], ["Si", 0.0003, 0.3332, 0.058], ["C", 0.1667, 0.5, 0.0725], ["C", 0.3333, 0.8333, 0.0725], ["C", 0.1667, 1.0, 0.0725], ["C", 0.3333, 0.3333, 0.0725], ["C", 0.5, 0.6667, 0.0725], ["C", 0.5, 0.1667, 0.0725], ["C", 0.6667, 0.5, 0.0725], ["C", 0.8333, 0.8333, 0.0725], ["C", 0.6667, 1.0, 0.0725], ["C", 0.8333, 0.3333, 0.0725], ["C", 0.0, 0.6667, 0.0725], ["C", 0.0, 0.1667, 0.0725], ["Si", 0.1667, 0.5, 0.1162], ["Si", 0.3333, 0.8333, 0.1162], ["Si", 0.1667, 1.0, 0.1162], ["Si", 0.3333, 0.3333, 0.1162], ["Si", 0.5, 0.6667, 0.1162], ["Si", 0.5, 0.1667, 0.1162], ["Si", 0.6667, 0.5, 0.1162], ["Si", 0.8333, 0.8333, 0.1162], ["Si", 0.6667, 1.0, 0.1162], ["Si", 0.8333, 0.3333, 0.1162], ["Si", 0.0, 0.6667, 0.1162], ["Si", 0.0, 0.1667, 0.1162], ["C", 0.1667, 0.6667, 0.1308], ["C", 0.3333, 0.0, 0.1308], ["C", 0.1667, 0.1667, 0.1308], ["C", 0.3333, 0.5, 0.1308], ["C", 0.5, 0.8333, 0.1308], ["C", 0.5, 0.3333, 0.1308], ["C", 0.6667, 0.6667, 0.1308], ["C", 0.8333, 0.0, 0.1308], ["C", 0.6667, 0.1667, 0.1308], ["C", 0.8333, 0.5, 0.1308], ["C", 0.0, 0.8333, 0.1308], ["C", 0.0, 0.3333, 0.1308], ["Si", 0.1667, 0.6667, 0.1743], ["Si", 0.3333, 0.0, 0.1743], ["Si", 0.1667, 0.1667, 0.1743], ["Si", 0.3333, 0.5, 0.1743], ["Si", 0.5, 0.8333, 0.1743], ["Si", 0.5, 0.3333, 0.1743], ["Si", 0.6667, 0.6667, 0.1743], ["Si", 0.8333, 0.0, 0.1743], ["Si", 0.6667, 0.1667, 0.1743], ["Si", 0.8333, 0.5, 0.1743], ["Si", 0.0, 0.8333, 0.1743], ["Si", 0.0, 0.3333, 0.1743], ["C", 1.0, 0.5, 0.1887], ["C", 0.1667, 0.8333, 0.1887], ["C", 0.0, 0.0, 0.1887], ["C", 0.1667, 0.3333, 0.1887], ["C", 0.3333, 0.6667, 0.1887], ["C", 0.3333, 0.1667, 0.1887], ["C", 0.5, 0.5, 0.1887], ["C", 0.6667, 0.8333, 0.1887], ["C", 0.5, 1.0, 0.1887], ["C", 0.6667, 0.3333, 0.1887], ["C", 0.8333, 0.6667, 0.1887], ["C", 0.8333, 0.1667, 0.1887], ["Si", 1.0, 0.5, 0.2324], ["Si", 0.1667, 0.8333, 0.2324], ["Si", 0.0, 0.0, 0.2324], ["Si", 0.1667, 0.3333, 0.2324], ["Si", 0.3333, 0.6667, 0.2324], ["Si", 0.3333, 0.1667, 0.2324], ["Si", 0.5, 0.5, 0.2324], ["Si", 0.6667, 0.8333, 0.2324], ["Si", 0.5, 1.0, 0.2324], ["Si", 0.6667, 0.3333, 0.2324], ["Si", 0.8333, 0.6667, 0.2324], ["Si", 0.8333, 0.1667, 0.2324], ["C", 0.1667, 0.6667, 0.247], ["C", 0.3333, 0.0, 0.247], ["C", 0.1667, 0.1667, 0.247], ["C", 0.3333, 0.5, 0.247], ["C", 0.5, 0.8333, 0.247], ["C", 0.5, 0.3333, 0.247], ["C", 0.6667, 0.6667, 0.247], ["C", 0.8333, 0.0, 0.247], ["C", 0.6667, 0.1667, 0.247], ["C", 0.8333, 0.5, 0.247], ["C", 0.0, 0.8333, 0.247], ["C", 0.0, 0.3333, 0.247], ["H", 0.1667, 0.6667, 0.2717], ["H", 0.3333, 0.0, 0.2717], ["H", 0.1667, 0.1667, 0.2717], ["H", 0.3333, 0.5, 0.2717], ["H", 0.5, 0.8333, 0.2717], ["H", 0.5, 0.3333, 0.2717], ["H", 0.6667, 0.6667, 0.2717], ["H", 0.8333, 0.0, 0.2717], ["H", 0.6667, 0.1667, 0.2717], ["H", 0.8333, 0.5, 0.2717], ["H", 0.0, 0.8333, 0.2717], ["H", 0.0, 0.3333, 0.2717], ["O", 0.8337, 0.8278, 0.7209], ["O", 0.6468, 0.7876, 0.86], ["Ta", 0.8172, 0.0008, 0.6974], ["O", 0.3524, 0.4998, 0.9097], ["Ta", 0.3766, 0.4333, 0.764], ["O", 0.0953, 0.6536, 0.7903], ["O", 0.6922, 0.3655, 0.9613], ["O", 0.0122, 0.6838, 0.7298], ["O", 0.7154, 0.471, 0.714], ["O", 0.1866, 0.1686, 0.9083], ["O", 0.6916, 0.6653, 0.9114], ["Ta", 0.7031, 0.654, 0.858], ["O", 0.4199, 0.2116, 0.854], ["O", 0.3301, 0.9982, 0.9133], ["Ta", 0.3469, 0.3131, 0.8331], ["O", 0.9906, 0.849, 0.7813], ["O", 0.9516, 0.478, 0.6697], ["Ta", 0.9134, 0.493, 0.712], ["O", 0.5157, 0.4965, 0.6707], ["Ta", 0.0315, 0.2025, 0.8259], ["O", 0.1833, 0.3365, 0.9629], ["O", 0.9415, 0.0908, 0.7321], ["Mg", 0.4904, 0.822, 0.6913], ["O", 0.8992, 0.5505, 0.9134], ["O", 0.1369, 0.5473, 0.7109], ["O", 0.3527, 0.1765, 0.6706], ["Mg", 0.3305, 0.0021, 0.6963], ["O", 0.9489, 0.0878, 0.7895], ["O", 0.668, 0.8308, 0.6705], ["Mg", 0.6293, 0.2695, 0.8632], ["O", 0.5392, 0.0305, 0.8547], ["Mg", 0.9981, 0.2717, 0.7566], ["Ta", 0.6808, 0.471, 0.9238], ["Mg", 0.3326, 0.5595, 0.8674], ["O", 0.4731, 0.5009, 0.847], ["O", 0.0018, 0.4926, 0.963], ["Ta", 0.5058, 0.8006, 0.7603], ["O", 0.0111, 0.846, 0.9125], ["Ta", 0.8445, 0.8419, 0.9336], ["O", 0.4761, 0.975, 0.6706], ["Ta", 0.379, 0.8942, 0.8316], ["O", 0.4918, 0.8968, 0.795], ["Ta", 0.2691, 0.4972, 0.7024], ["O", 0.7246, 0.6334, 0.8142], ["O", 0.8863, 0.3335, 0.7323], ["Mg", 0.681, 0.6422, 0.6984], ["O", 0.5943, 0.5404, 0.7583], ["O", 0.8363, 0.1907, 0.9615], ["O", 0.3196, 0.1785, 0.963], ["Ta", 0.3589, 0.8594, 0.9329], ["Mg", 0.6558, 0.9536, 0.8795], ["Mg", 0.9995, 0.1541, 0.8949], ["O", 0.1994, 0.3961, 0.7436], ["O", 0.6421, 0.9348, 0.7239], ["Ta", 0.9504, 0.4927, 0.8108], ["O", 0.8274, 0.9732, 0.9085], ["O", 0.3488, 0.6902, 0.9616], ["O", 0.7141, 0.2916, 0.9071], ["Ta", 0.8819, 0.3475, 0.9332], ["O", 0.1894, 0.8441, 0.9628], ["O", 0.6965, 0.8329, 0.7751], ["Ta", 0.5208, 0.3153, 0.6989], ["O", 0.4084, 0.6145, 0.7802], ["O", 0.4933, 0.994, 0.963], ["O", 0.6458, 0.31, 0.6673], ["O", 0.4846, 0.1635, 0.7224], ["O", 0.8184, 0.6638, 0.961], ["Ta", 0.0377, 0.6997, 0.8862], ["O", 0.3442, 0.6532, 0.6688], ["O", 0.9117, 0.7615, 0.8575], ["O", 0.3395, 0.7189, 0.8445], ["O", 0.34, 0.8245, 0.7434], ["Mg", 0.1767, 0.0012, 0.9403], ["O", 0.0029, 0.3266, 0.9079], ["O", 0.9945, 0.9829, 0.9625], ["O", 0.4952, 0.5005, 0.9612], ["Mg", 0.2619, 0.0642, 0.8787], ["O", 0.1676, 0.8526, 0.6707], ["Mg", 0.0787, 0.8951, 0.8243], ["O", 0.8899, 0.1287, 0.8549], ["O", 0.3946, 0.3734, 0.7222], ["O", 0.4972, 0.8367, 0.9106], ["O", 0.6815, 0.8245, 0.9617], ["O", 0.1921, 0.7063, 0.9063], ["Ta", 0.1728, 0.8255, 0.759], ["O", 0.4868, 0.3375, 0.9164], ["O", 0.2623, 0.9302, 0.7978], ["O", 0.2317, 0.306, 0.7951], ["Ta", 0.3165, 0.3368, 0.9329], ["O", 0.8239, 0.1413, 0.6704], ["O", 0.173, 0.9558, 0.7304], ["Ta", 0.6734, 0.4772, 0.7892], ["O", 0.9707, 0.9891, 0.6716], ["O", 0.9946, 0.3464, 0.8027], ["Mg", 0.0083, 0.8326, 0.6967], ["O", 0.4653, 0.3352, 0.7952], ["O", 0.7378, 0.3795, 0.8227], ["Mg", 0.5003, 0.6736, 0.9355], ["O", 0.179, 0.3525, 0.6709], ["O", 0.2009, 0.8754, 0.8569], ["O", 0.8435, 0.6798, 0.6703], ["O", 0.6818, 0.4783, 0.8771], ["O", 0.8424, 0.4975, 0.7727], ["O", 0.0044, 0.5654, 0.8516], ["Ta", 0.8841, 0.9206, 0.7617], ["O", 0.1928, 0.355, 0.851], ["O", 0.1407, 0.1029, 0.8384], ["O", 0.4504, 0.6564, 0.7222]]}, "definitions": "The barrier for holes is the channel's valence edge less the insulator's, and that for electrons is the insulator's conduction edge less the channel's. By our own rule, the glass's valence edge passes over one filled level for every 20 anions, which in oxides usually puts it 0.2 to 0.7 eV under the highest, and with nitrogen can put it further. Its conduction edge passes over up to as many empty levels that are spread over fewer than ten atoms.", "run_times": ["r²SCAN and HSE06 on the channel's crystal (8 atoms): 8 s on 16 vCPUs (Intel Xeon).", "melt, quench and vibrations of the glass with PET-MAD, 6 runs (107 atoms): 2,184 to 2,443 s each on 4 vCPUs (AMD EPYC).", "r²SCAN relaxation of the glass in the DFT code, 6 runs (107 atoms): 145 to 549 s each on 16 vCPUs (AMD EPYC, Intel Xeon).", "levels of the glass in the DFT code, once with HSE06 and twice with dielectric-dependent PBE0, 6 runs (107 atoms): 219 to 254 s each on 16 vCPUs (AMD EPYC).", "melt and quench of the insulator on the channel with PET-MAD, 10 runs (276 atoms): 1,076 to 2,020 s each on 16 vCPUs (AMD EPYC).", "r²SCAN relaxation of the stack in the DFT code, 10 runs (372 atoms): 236 to 366 s each on 16 vCPUs (AMD EPYC, Intel Xeon)."]}